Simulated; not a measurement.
{"formula": "Fe2TiGa", "space_group": "P4/mmm", "property": "altermagnetism and spin splitting", "method": {"name": "r²SCAN", "program": "dft", "known_error": "Its classing of a given order agreed with a second analysis for all 137 antiferromagnets in our tests, so it is as sure as the calculated order and structure."}, "notes": ["The remaining notes are on the crystal's structure and ground state.", "r²SCAN puts the magnetic metals Cr, Fe and Co too low in energy beside many of their compounds, so one that has been made can seem unstable, most of all where that element is among its competing phases.", "r²SCAN can give a metal moments that are too large, or that the real one lacks, and can choose the wrong order."], "caution": "The crystal's structure or ground state is in some doubt; see the notes after the results.", "structure": {"cell": {"a": 4.056, "c": 3.168}, "sites": [["Fe", "2e", 0, 0.5, 0.5], ["Ti", "1a", 0, 0, 0], ["Ga", "1c", 0.5, 0.5, 0]], "relaxed_in": "r²SCAN", "starting_structure": "a calculated one from the Open Quantum Materials Database"}, "values": {"is_altermagnet": false, "largest_spin_moment_within_a_sphere_μB": 2.3}, "ground_state": {"method": "r²SCAN", "program": "dft", "energy_above_hull_meV_per_atom": 93, "magnetic_order": "antiferromagnetic", "kind_of_order_is_decided_in_this_method": false}, "notes_on_the_results": {"notes": ["In the calculated order, spins are parallel out to 2.87 Å, and opposed in all of the Fe–Fe pairs at 3.17 Å and in none at 4.06 Å. The real crystal's pattern can be another.", "It isn't an altermagnet, since a translation takes one spin's atoms to the other's, which makes the two spins' bands the same at every k-point. None of the orders that were searched is one.", "The remaining notes are on the crystal's structure and ground state.", "The magnetic order is undecided, since the lowest states are too close to rank with confidence."]}}